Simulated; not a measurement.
{"formula": "Co0.746Rh0.254", "space_group": "Fm-3m", "property": "random alloy", "of": {"alloy": "Co1-xRhx", "x": 0.254}, "method": {"name": "r²SCAN on a special quasirandom cell of 63 atoms, at 0 K and without the entropy of mixing", "program": "The DFT code, and icet 4.0 for the arrangement", "known_error": "In our tests on eight alloys of two metals, the mixing energy missed the measured or fitted one by 17 meV per atom on average, and by 48 in Cu–Au; but only one of those (Fe–V) had Cr, Fe or Co, and in other tests the formation energies of several compounds of these metals were 100 to 200 meV per atom off."}, "notes": ["The cell's spins were started in the ferromagnetic order that was found for Co. No other start was tried, so a lower state may exist, and a real alloy's spins may be disordered. The mixing energy is taken from each end member's own lowest state, which for Rh has no moments.", "In our tests on metals, r²SCAN made strong magnets' moments 14% too large on average, and gave moments to many that have no magnetic order, which can also shift a mixing energy.", "Spin–orbit coupling is left out, though it is strong on Rh, and can change or remove the moments, and with them the order and any gap.", "The distances are means over each shared site's 12 nearest atoms.", "The formation energy is relative to ferromagnetic fcc Co (lower in r²SCAN than its usual form) and fcc Rh.", "r²SCAN puts the magnetic metals Cr, Fe and Co too low in energy beside many of their compounds, so one that has been made can seem unstable, most of all where that element is among its competing phases. In our tests, the formation energies of CoSb, Co₂P, Zr₂Co, HfCo₂, FeGe, FeSi and Cr₃Si lay about 0.1 to 0.2 eV per atom above measured ones, but those of Pt's alloys with Cr or Fe (CrPt₃, FePt, FePt₃ and Fe₃Pt) lay about as far below."], "structure": {"cell": {"a": 3.617}, "sites": [[{"Co": 0.746, "Rh": 0.254}, "4a", 0, 0, 0]], "relaxed_in": "r²SCAN", "starting_structure": "one between the relaxed Co and Rh, both begun in the structure of Co, which is a measured one from the Crystallography Open Database"}, "values": {"mixing_energy_meV_per_atom": 25.1, "interaction_parameter_eV_per_shared_site": 0.132, "formation_energy_eV_per_atom": 0.025, "net_spin_moment_μB_per_atom": 1.67, "mean_sizes_of_spin_moments_in_atomic_spheres_μB": {"Co": 2.06, "Rh": 0.86}, "density_g_per_cm3": 9.84, "volume_Å3_per_atom": 11.83, "volume_above_vegards_law_percent": 2.6, "mean_nearest_neighbour_distances_Å": {"Co–Co": 2.54, "Co–Rh": 2.57, "Rh–Rh": 2.64}}, "ground_state": {"method": "r²SCAN", "program": "dft", "energy_above_hull_meV_per_atom": 41}, "notes_on_the_results": {"notes": ["Among measured and predicted phases the hull is of Co7Rh6 (R-3m) and Co in its lowest form, and lies 16 meV per atom below the end members in this structure, from which the mixing energy is taken.", "The mixing energy takes the end members on the cell's own k-points, and would be 25.0 meV per atom with them on their usual meshes. In our tests on small cells of metals, the k-points left errors of up to 4 meV per atom in the mixing energy.", "The structure is the supercell's average, in Co's symmetry, and the atoms lie up to 0.13 Å from its sites. A learned potential took the relaxation's first steps, and DFT finished it."]}, "run_times": {"this_property": ["r²SCAN single point, 18 runs: from 1 s (1 atom, 16×16×16 k-mesh, light settings) to 56 s (1 atom, 9,450 k-points, spin-polarised) on 4 vCPUs, summing to 2.6 min.", "r²SCAN single point (63 atoms, 150 k-points, spin-polarised): 2.4 h on 32 vCPUs (AMD EPYC).", "r²SCAN relaxation, 7 runs: from 7 s (1 atom, 19×19×19 k-mesh, 4 steps) to 49 s (2 atoms, 4,000 k-points, spin-polarised, 8 steps) on 4 vCPUs, summing to 2.7 min.", "r²SCAN relaxation, 3 runs (spin-polarised, 5 steps): from 19 s (2 atoms, 10,976 k-points) to 3.9 h (63 atoms, 4×4×4 k-mesh) on 16 vCPUs (AMD EPYC), summing to 3.9 h.", "r²SCAN single point with band energies, 2 runs (1 atom): 3 s (15×15×15 k-mesh, bands at 413 k-points) and 11 s (27×27×27 k-mesh, bands at 515 k-points, spin-polarised) on 4 vCPUs.", "The learned potential PET-MAD, first guess at the structure, which DFT may not use (1 atom): 6 s on 4 vCPUs (AMD EPYC).", "The learned potential PET-OMat, relaxations of the shaken end members, with the choice of their supercell (63 atoms): 27 s on 4 vCPUs (AMD EPYC).", "icet and the learned potential PET-OMat, search for a special quasirandom structure, and its relaxation to start DFT from (63 atoms): 76 s on 4 vCPUs (AMD EPYC).", "Together these used 140 vCPU-hours.", "Its runs, timed or not, include those on its pure end members."]}}